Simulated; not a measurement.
{"series": "CH3C(C)C(C)CH3*, on the clean faces of conductors", "what_changes": "the face", "about": "These values are gathered from the members' own records, and the series may have further members that aren't given here. A pair of members is compared in the methods that have both. The methods disagree on it if two put it in opposite orders, each by more than any stated margin, and it's otherwise too close to tell if one is within that margin. Signs are counted likewise. A percentage is null where the mean size is within the margin. Agreement between methods doesn't show that they're right.", "quantities": [{"quantity": "the energy of 6 CH4(g) → CH3C(C)C(C)CH3* + 9 H2(g), in eV", "methods_and_checks": ["Plane-wave PAW DFT. rev-vdW-DF2 made the structures and vibrations, from starts that learned potentials proposed, and r²SCAN+rVV10, optB88-vdW and RPBE are single points on those structures. optB88-vdW is close kin to rev-vdW-DF2, so their agreement shows little, and RPBE has no dispersion, so it binds large fragments too weakly. A star marks what is adsorbed. Each fragment is alone in its cell on a clean face, where a film that grows is crowded and rough. Energies are electronic, with no zero-point energy unless they say so. Against 9 binding energies of H, O and small molecules on Ru, Rh and Ir, derived from measurements, the mean absolute error was 0.33 eV (29% of the mean size) in rev-vdW-DF2, 0.49 (43%) in r²SCAN+rVV10, 0.33 (29%) in optB88-vdW and 0.29 (25%) in RPBE. In rev-vdW-DF2, all of them were too strong. RPBE's error is mostly that of NH₃ and two alkanes, which it binds too weakly or not at all. In rev-vdW-DF2, 7 differences between them of over 0.2 eV (0.61 on average) were 25% off, and 100% had the right sign. So rev-vdW-DF2 missed our pass mark (0.2 eV and 25%, with differences under 50% off and 85% right in sign). Trends between faces are barely tested. No measured case had a halogen, a precursor or a large ligand, or was on Mo or a compound."], "members": [{"member": "CsCl-type RuSi(110)", "rev-vdW-DF2": 6.13, "r²SCAN+rVV10": 6.86, "optB88-vdW": 6.21, "RPBE": 8.3}, {"member": "Ru(0001)", "rev-vdW-DF2": 4.16, "r²SCAN+rVV10": 4.72, "optB88-vdW": 4.3, "RPBE": 6.19}, {"member": "Ru(10-11)", "rev-vdW-DF2": 3.57, "r²SCAN+rVV10": 4.06, "optB88-vdW": 3.77, "RPBE": 5.7}], "agreement": {"margin": 0.05, "all methods but RPBE": {"on_each_member's_sign": {"agree": 3, "disagree": 0}, "on_each_pair's_order": {"agree": 3, "disagree": 0}}, "all methods": {"on_each_member's_sign": {"agree": 3, "disagree": 0}, "on_each_pair's_order": {"agree": 3, "disagree": 0}}, "r²SCAN+rVV10 against rev-vdW-DF2": {"on_each_member's_sign": {"agree": 3, "disagree": 0}, "on_each_pair's_order": {"agree": 3, "disagree": 0}, "mean_difference": 0.593, "mean_absolute_difference_as_percent_of_the_mean_size": 12.8, "mean_absolute_difference_in_changes_between_members_as_percent_of_their_mean_size": 9.4}, "optB88-vdW against rev-vdW-DF2": {"on_each_member's_sign": {"agree": 3, "disagree": 0}, "on_each_pair's_order": {"agree": 3, "disagree": 0}, "mean_difference": 0.14, "mean_absolute_difference_as_percent_of_the_mean_size": 3.0, "mean_absolute_difference_in_changes_between_members_as_percent_of_their_mean_size": 4.7}, "RPBE against rev-vdW-DF2": {"on_each_member's_sign": {"agree": 3, "disagree": 0}, "on_each_pair's_order": {"agree": 3, "disagree": 0}, "mean_difference": 2.11, "mean_absolute_difference_as_percent_of_the_mean_size": 45.7, "mean_absolute_difference_in_changes_between_members_as_percent_of_their_mean_size": 5.5}}}]}